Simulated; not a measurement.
{"formula": "GeSeS", "space_group": "Pmm2", "property": "Seebeck coefficient against doping and temperature", "of": {"carriers": "holes"}, "method": {"name": "Boltzmann equation at a constant relaxation time, on r²SCAN's bands with spin–orbit coupling and without rVV10", "program": "The DFT code and BoltzTraP2 26.3.1", "known_error": "In our tests on 18 doped crystals with gaps under 1 eV in r²SCAN, it missed 76 measured coefficients by 24 μV/K in the median, and nine in ten by under 100."}, "notes": ["The undoped values hang on the gap, and the coefficient above all on the assumption that electrons and holes have the same relaxation time. At 300 K they hold only for a perfect crystal, since a real one's defects can outnumber so few carriers.", "Each mass is that of one parabolic band with as many holes and the same conductivity or Seebeck coefficient. Those are of the holes alone, and count the undoped crystal's own among them.", "While one sign of carrier conducts, the coefficient depends on how the relaxation time changes with energy, and not on its length. The second set of values has scattering in proportion to the density of states, which in doped crystals missed measurements by more, nearly always falling short, and sometimes had the wrong sign.", "The highest power factor is sought among the dopings of 10¹⁷ to 10²¹ per cm³ that give the coefficient the carriers' own sign, and leave the Fermi level within 0.5 eV of the gap.", "Doping only moves the Fermi level in the static crystal's bands, which is crude at 10²¹ per cm³. Phonon drag and polarons are left out, and whether the crystal can be so doped or so heated isn't calculated."], "caution": "Some of these results are doubtful; see the notes after them.", "values": {"net_doping_per_cm3": [1e+18, 1e+19, 1e+20, 1e+21], "seebeck_coefficient_microvolt_per_K": {"300 K": [581, 392, 196, 40], "600 K": [-53, 304, 256, 78], "900 K": [-84, -1, 257, 110]}, "seebeck_coefficient_with_scattering_by_density_of_states_microvolt_per_K": {"300 K": [425, 380, 189, 33], "600 K": [-262, -111, 232, 63], "900 K": [-177, -167, 116, 88]}, "seebeck_coefficient_by_axis_microvolt_per_K": {"a": {"300 K": [586, 394, 197, 41], "600 K": [101, 368, 259, 80], "900 K": [61, 144, 278, 112]}, "b": {"300 K": [569, 385, 189, 32], "600 K": [-180, 211, 244, 62], "900 K": [-209, -149, 204, 84]}, "c": {"300 K": [-342, 368, 242, 92], "600 K": [-412, -474, 140, 160], "900 K": [-350, -368, -341, 188]}}, "conductivity_over_relaxation_time_1e18_per_ohm_m_s": {"300 K": [0.038, 0.38, 3.8, 35], "600 K": [0.35, 0.47, 3.7, 35], "900 K": [1.8, 1.7, 3.8, 34]}, "conductivity_over_relaxation_time_by_axis_1e18_per_ohm_m_s": {"a": {"300 K": [0.097, 0.96, 9.6, 92], "600 K": [0.63, 1.1, 9.5, 91], "900 K": [3.0, 3.1, 9.8, 90]}, "b": {"300 K": [0.017, 0.17, 1.7, 13], "600 K": [0.21, 0.22, 1.5, 13], "900 K": [1.2, 1.0, 1.6, 12]}, "c": {"300 K": [0.00035, 0.0012, 0.011, 0.41], "600 K": [0.19, 0.066, 0.028, 0.51], "900 K": [1.1, 0.83, 0.2, 0.66]}}, "undoped_seebeck_coefficient_microvolt_per_K": {"300 K": -189, "600 K": -111, "900 K": -92}, "undoped_seebeck_coefficient_with_scattering_by_density_of_states_microvolt_per_K": {"300 K": -517, "600 K": -260, "900 K": -177}, "undoped_seebeck_coefficient_by_axis_microvolt_per_K": {"a": {"300 K": 0, "600 K": 36, "900 K": 51}, "b": {"300 K": -304, "600 K": -223, "900 K": -215}, "c": {"300 K": -603, "600 K": -399, "900 K": -348}}, "undoped_conductivity_over_relaxation_time_1e18_per_ohm_m_s": {"300 K": 0.0069, "600 K": 0.36, "900 K": 1.8}, "undoped_conductivity_over_relaxation_time_by_axis_1e18_per_ohm_m_s": {"a": {"300 K": 0.012, "600 K": 0.63, "900 K": 3.0}, "b": {"300 K": 0.0042, "600 K": 0.23, "900 K": 1.2}, "c": {"300 K": 0.0043, "600 K": 0.23, "900 K": 1.1}}, "undoped_carriers_of_each_sign_per_cm3": {"300 K": 5.2e+16, "600 K": 3e+18, "900 K": 1.6e+19}, "fermi_level_below_the_valence_band_top_eV": {"300 K": [-0.12, -0.06, 0.01, 0.19], "600 K": [-0.22, -0.16, -0.03, 0.19], "900 K": [-0.24, -0.22, -0.09, 0.17]}, "conductivity_mass_in_electron_masses": {"300 K": [0.74, 0.74, 0.75, 0.8], "600 K": [0.76, 0.76, 0.77, 0.81], "900 K": [0.78, 0.78, 0.79, 0.83]}, "seebeck_mass_in_electron_masses": {"300 K": [2.1, 2.1, 2.0, 1.3], "600 K": [1.7, 1.7, 1.7, 1.4], "900 K": [1.6, null, 1.5, 1.3]}, "highest_power_factor_over_relaxation_time_1e10_W_per_m_K2_s": {"300 K": 15, "600 K": 30, "900 K": 45}, "doping_at_that_power_factor_per_cm3": {"300 K": 1e+20, "600 K": 3e+20, "900 K": 5e+20}, "seebeck_coefficient_at_that_power_factor_microvolt_per_K": {"300 K": 164, "600 K": 165, "900 K": 158}, "gap_of_these_bands_eV": 0.31}, "structure": {"cell": {"a": 3.516, "b": 3.622, "c": 5.722}, "sites": [["Ge", "1a", 0, 0, 0], ["Se", "1b", 0, 0.5, 0.265], ["S", "1c", 0.5, 0, 0.7539]], "relaxed_in": "r²SCAN+rVV10", "starting_structure": "a calculated one from the Alexandria database"}, "ground_state": {"method": "r²SCAN+rVV10", "program": "dft", "energy_above_hull_meV_per_atom": 50, "magnetic_order": "none"}, "notes_on_the_results": {"notes": ["The undoped crystal's own electrons and holes change the coefficient by 10 μV/K or more up to 10¹⁹ per cm³ at 600 K and up to 10²⁰ at 900 K, and the second set's often at heavier doping and lower temperature too. Those values, of which some even have their sign reversed, hang on the gap, and on giving electrons and holes the same relaxation time. r²SCAN usually makes a gap too narrow. HSE06 gives these bands a gap of 0.92 eV.", "The bands have a gap of 0.31 eV, against a gap of 0.29 eV without spin–orbit coupling.", "Within 0.3 eV of their top, the valence bands have maxima at the zone-boundary point k = (0, 0.5, 0.5) (one valley). Here k is in the reciprocal axes of the conventional cell. Valleys with a barrier of under 15 meV between them count as one. Where two bands cross, the interpolation can make the crossing look like a valley.", "The sums count the calculated bands' states within 1.2 eV of the band edges, with BoltzTraP2's limit on the Fermi function's argument (fd._FD_XMAX) set to 60. For the second set, our script finds the mean squared velocity at each energy in bins of 0.005 meV, on up to eight randomly shifted k-meshes.", "BoltzTraP2 interpolated the bands from 650 k-points that symmetry leaves distinct, and misses further points near the edges by about 1 meV. As a check, the sums were repeated with those further points in the interpolation, with other random shifts. That changes the given tables of Seebeck coefficients and conductivities by 1% or less, with a coefficient's size taken as at least 86 μV/K and at most 500. A Seebeck mass is also null where the coefficient is under 10 μV/K in size.", "The values without an axis are for grains of all orientations side by side. It can conduct under 5% as well along c as it does at best, so the coefficient there is of little use, and a few carriers of the other sign can set it.", "The remaining notes are on the crystal's structure and ground state.", "The crystal's relaxation began in space group P1 with 3 atoms in the primitive cell, and ended within 0.03 Å of the higher symmetry of space group Pmm2.", "In r²SCAN+rVV10, a gap as narrow as this crystal's is often half the real one, or less."]}, "run_times": {"this_property": ["r²SCAN single point, 2 runs (3 atoms): 6 s (120 k-points) and 9 s (480 k-points) on 4 vCPUs (AMD EPYC).", "r²SCAN single point with band energies, 2 runs (3 atoms, 288 k-points): 9 s (bands at 27 k-points) and 15 s (bands at 481 k-points) on 4 vCPUs (AMD EPYC).", "r²SCAN+SOC single point with band energies, 3 runs (3 atoms, 240 k-points): from 13 s (bands at 155 k-points) to 25 s (bands at 270 k-points) on 16 vCPUs (Intel Xeon), summing to 62 s.", "BoltzTraP2, band interpolation and Boltzmann transport, 2 runs (3 atoms, 8 bands): 24 s (682 irreducible k-points) and 25 s (650 irreducible k-points) on 4 vCPUs (AMD EPYC).", "BoltzTraP2, band interpolation and search for valleys (3 atoms, 8 bands, 650 irreducible k-points): 13 s on 4 vCPUs (AMD EPYC).", "Together these used 23 vCPU-minutes."]}}